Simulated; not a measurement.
{"property": "XPS core-level shifts at a defect", "host": "rhombohedral LaAlO₃", "formula": "LaAlO3", "space_group": "R-3c", "defect": "N on a site of O next to a vacancy of La", "symbol": "N_O–v_La(+2)", "charge": 2, "series": ["Core-level shifts of the host's atoms around a guest on a site of O next to a vacancy of La in rhombohedral LaAlO₃"], "method": "Every value is calculated by DFT, and not measured, in the plane-wave PAW program VASP 6.6.1. The cell has 160 sites, on a lattice from r²SCAN in our DFT code, with one mean-value k-point, a cutoff of 410 eV and the PAW files Al_GW, La, N and O. The start is the lowest state of this charge in an earlier search of many sites, shapes and spins, in r²SCAN and HSE06. Its relaxation is in the meta-GGA r²SCAN, as a closed shell. That state's bonds, charges and core levels are used to choose at most three atoms, within 5.5 Å of the defect. On that structure, r²SCAN, the screened hybrid HSE06 and the GGA PBEsol give each one's binding energy as the difference of two total energies (ΔSCF), without and with a whole core hole. Its electron leaves the cell, the valence electrons relax, and the atoms and the other core electrons are held. The hole has no spin, and there is no spin–orbit coupling. Such an energy holds a constant of the PAW file, so only its shift is given, from a reference in the same supercell. Our own code aligns each cell with the perfect one by its far atoms' core levels, and takes out the potential of a charged defect's images, as Kumagai and Oba's point charges (Phys. Rev. B 89, 195205) in the crystal's calculated static permittivity. Bader charges are from critic2, with the smooth valence density summed in the whole density's basins, so they can differ from all-electron ones. The warm-ups start from neutral atoms' density, which in a charged cell draws a harmless warning from VASP's mixer (BRMIX).", "definitions": "A positive shift is to a higher binding energy. It's that between two peaks of one sample, with one Fermi level, in the limit of few defects. A defect that moves the Fermi level also moves all the peaks together, which isn't counted. A charged defect's own potential is counted, with no screening by free carriers or by a nearby defect of the other sign. The initial-state part is from the Kohn–Sham core level in the ground state, and the screening part is the rest, which is negative where the electrons screen the hole better than at the reference. The final state is the one that an SCF with a closed shell reached, and there are no satellites, widths or intensities. Few atoms lie beside a dilute defect, so a shift doesn't show that its peak could be seen. A small v is a vacancy.", "lab_check": "This method missed its lab check, whose mark was a mean miss of 25%. On 36 shifts of a host's atom with one or two known bonds changed, r²SCAN's mean miss was 0.63 eV, or 56% of the measured shifts' mean size (59% in HSE06 and 52% in PBEsol). Of the 34 that were measured at 0.3 eV or more, it gave 33 the right sign and 1 almost no shift, but it gave the smaller shift of Si–H in silicon the wrong sign. All are lines of O, C, Si, Ge or As, so no metal's line was checked, and none was measured at a lone defect in a bulk crystal. They are of the same bond at a surface, at an interface or in a film, where its strain, screening and charge differ. Our shift was too large in 13 of the 14 where our defect was charged (mostly O–H), and too small in 15 of the 22 where it was neutral. On 6 shifts between two forms of a guest, mostly in heavily doped or implanted samples, r²SCAN's mean miss was 2.55 eV (89%), with every sign right. Most of that miss is from two shifts in SiO₂ between forms of opposite charge, which it made about 2.5 times too large.", "known_error": "In our tests in r²SCAN, a cell about twice as large moved 35 shifts at 16 charged defects by a mean 0.02 eV (1.5% of their mean size) and at most 0.08, and 12 shifts at 6 neutral ones by a mean 0.04 eV (6%) and at most 0.15, at a deep defect in silicon. A cutoff of 600 eV with harder PAW files for the light elements moved 20 shifts by a mean 0.01 eV (0.7%). Like atoms' core levels in the perfect cells differ by up to 0.04 eV, and mostly by under 0.01, so a shift of under 0.1 eV means little. Searching 61 defects again, with three times the random moves, found a lower state at 7 of their 183 stable charges (4%).", "notes": ["In our tests on a few gas molecules, the frozen core of this PAW file for Al put two Al 2p shifts a mean 0.15 eV (12%) off all-electron ΔSCF's in PySCF."], "lines": [{"line": "N 1s", "atom": "N1", "which": "the defect's own N", "neighbours_in_r²SCAN": "2 O at 1.29 to 1.30 Å and 1 La at 2.93 Å", "Bader_charge_in_r²SCAN_e": 0.64, "against": "the line of N_O(-1) in the same crystal", "no_value": {"r²SCAN": "With the core hole, the far atoms feel about half of the usual charge or less, by a rough test of ours. So unless a filled defect level is only polarised, the valence band may have given the defect much of an electron, leaving a hole spread over the cell, whose energy this cell can't give."}}, {"line": "O 1s", "atom": "O2", "which": "the O whose bonds the defect changes most, or one of several such, which is on or near a site of its own, 1.3 Å from the nearest part of the defect", "neighbours_in_r²SCAN": "1 N at 1.29 Å, 2 Al at 2.08 to 2.19 Å and 2 La at 2.81 to 2.90 Å", "Bader_charge_in_r²SCAN_e": -0.84, "against": "the line of O in the perfect crystal", "no_value": {"r²SCAN": "With the core hole, the electrons didn't pass our tests of convergence."}}, {"line": "Al 2p", "atom": "Al5", "which": "the Al whose bonds the defect changes most, or one of several such, which is on or near a site of its own, 2.1 Å from the nearest part of the defect", "neighbours_in_r²SCAN": "5 O at 1.77 to 1.89 Å", "Bader_charge_in_r²SCAN_e": 2.48, "against": "the line of Al in the perfect crystal", "shift_eV": {"r²SCAN": 0.3, "HSE06": 0.35, "PBEsol": 0.31}, "agreement_between_methods": "The three methods agree on the sign. They span 0.05 eV, or 16% of their mean size.", "parts_in_r²SCAN_eV": {"initial_state": 0.31, "screening": -0.01}, "alignment_and_images_included_in_r²SCAN_eV": 0.01, "reference_sites_in_r²SCAN": [{"neighbours": "6 O at 1.90 Å", "Bader_charge_e": 2.52}]}], "structure_in_r²SCAN": {"shape": "One N lies between the sites, with 2 O at 1.29 to 1.30 Å and 1 La at 2.93 Å. A 12-fold site of La is empty, 1.16 Å from the N. A 6-fold site of O is empty, 3.17 Å from the N. The two empty sites are 2.52 Å apart.", "largest_force_eV_per_Å": 0.03, "triplet_above_the_closed_shell_at_this_structure_and_k_point_eV": 1.51, "nearest_and_most_shifted_atoms": {"columns": "atom, x, y and z (Å from the defect's middle), Bader charge (e), and initial-state shift (eV; Al 2p, N 1s and O 1s) from its own site in the perfect crystal, or for one of the defect's own atoms from its reference", "rows": ["N1 -1.067 0.705 -0.429 +0.64 +9.43", "O2 -2.213 0.653 0.167 -0.84 +4.59", "O3 -1.179 -0.044 -1.488 -0.86 +4.49", "Al4 2.724 -0.702 -0.998 +2.48 +0.28", "Al5 -0.257 -2.446 1.423 +2.48 +0.31", "O6 -0.186 2.368 -2.087 -1.51 +0.13", "O7 1.375 -2.902 2.254 -1.56 +0.36", "O8 2.349 -2.339 -1.845 -1.56 +0.53", "O9 0.124 -3.771 0.163 -1.56 +0.46", "O10 3.699 -1.716 0.266 -1.56 +0.37", "Al11 -2.904 -1.014 -0.864 +2.50 +0.71", "O12 -0.234 -0.864 2.365 -1.56 +0.21", "O13 2.726 0.684 0.209 -1.56 +0.23", "O14 -1.547 3.256 0.231 -1.54 +0.04", "O15 -1.607 -1.853 0.244 -1.55 +0.39", "O16 1.247 3.082 0.217 -1.55 -0.23", "Al17 0.030 0.813 -3.099 +2.51 +0.46", "O18 -3.876 0.164 -1.918 -1.55 +0.48", "O19 -4.246 -1.396 0.224 -1.57 +0.55", "O20 -2.867 -2.321 -2.057 -1.58 +0.60"]}, "references": {"N_O(-1)": "One N lies on a 6-fold site of O, with 2 Al at 1.90 Å and 4 La at 2.46 to 2.76 Å."}, "primitive_cell_Å": ["-2.6844 1.5498 4.3704", "-2.6844 -1.5498 -4.3704", "0.0000 -3.0997 4.3704"], "supercell_matrix": [[-1, 1, -1], [-1, 1, 3], [3, 1, -1]], "nearest_image_Å": 13.1}, "run_times": ["r²SCAN relaxation in VASP, with core levels and a triplet's single point, 2 runs (159 to 160 atoms): 1,467 to 4,824 s each on 16 vCPUs (AMD EPYC).", "r²SCAN relaxation of the perfect cell in VASP, with core levels (160 atoms): 335 s on 16 vCPUs (Intel Xeon).", "r²SCAN single point in VASP, and its Bader charges in critic2, 3 runs (159 to 160 atoms): 338 to 2,402 s each on 16 vCPUs (AMD EPYC, Intel Xeon).", "r²SCAN single points without a core hole and with each, in VASP, from a semilocal warm-up, 4 runs (159 to 160 atoms): 584 to 6,645 s each on 16 vCPUs (AMD EPYC, Intel Xeon).", "HSE06 single point without a core hole, in VASP, from a semilocal warm-up, 2 runs (159 to 160 atoms): 1,939 to 2,549 s each on 16 vCPUs (AMD EPYC).", "HSE06 single point with a core hole, in VASP, from a semilocal warm-up, 2 runs (159 to 160 atoms): 2,111 to 2,500 s each on 16 vCPUs (AMD EPYC, Intel Xeon).", "PBEsol single points without a core hole and with each, in VASP, from a semilocal warm-up, 2 runs (159 to 160 atoms): 476 to 1,009 s each on 16 vCPUs (AMD EPYC).", "PBEsol single point without a core hole, in VASP, from a semilocal warm-up (160 atoms): 353 s on 16 vCPUs (AMD EPYC)."]}